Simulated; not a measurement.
{"formula": "Na3NdTb2Se6", "space_group": "C2/m", "property": "effective masses", "method": {"name": "r²SCAN+rVV10 without spin–orbit coupling or phonons, as the bare bands' conductivity masses, averaged over each edge's carriers at 300 K", "program": "Our DFT code and BoltzTraP2 26.3.1", "known_error": "We have no test with 4f electrons in the core, and in our tests against HSE06 with spin–orbit coupling, r²SCAN's mean masses were 8% off for the electrons of 12 semiconductors and 13% off for the holes of nine, which were mostly too light."}, "notes": ["A carrier's mass is the harmonic mean over directions.", "The distance to the next band is the least at one k-point, among the states within 0.1 eV of the edge.", "Real 4f levels, which are left out, can lie within the gap, and then take the place of a band edge.", "Coordinates of k are in the reciprocal axes of the conventional cell.", "The remaining notes are on the crystal's structure and ground state.", "Nd and Tb are calculated as trivalent, with their 4f electrons held in the core, so those moments and levels are left out. Their PAW files are pslibrary's, regenerated with an added f projector that was set by agreement with VASP.", "The gap in r²SCAN+rVV10 is usually too narrow, but the 4f levels that are left out, above all Pr's and Tb's, can really lie inside a wide gap, and make the real one narrower still."], "values": {"electron_mass_mₑ": 0.49, "electron_masses_by_direction_mₑ": {"along a": 0.44, "along b": 0.44, "normal to the ab plane": 0.64}, "electron_density_of_states_mass_mₑ": 1.3, "effective_density_of_conduction_states_at_300_K_per_cm3": 3.6e+19, "conduction_bottom_at": "zone-boundary point k = (0, 1, 0)", "distance_to_the_next_conduction_band_eV": 0.37, "hole_mass_mₑ": 0.93, "hole_masses_by_direction_mₑ": {"along a": 0.77, "along b": 0.78, "normal to the ab plane": 1.5}, "hole_density_of_states_mass_mₑ": 1.7, "effective_density_of_valence_states_at_300_K_per_cm3": 5.7e+19, "valence_top_at": "Γ", "distance_to_the_next_valence_band_eV": 0.0}, "structure": {"cell": {"a": 7.213, "b": 12.493, "c": 7.279, "beta": 109.3}, "sites": [["Na", "2a", 0, 0, 0], ["Na", "4g", 0, 0.3346, 0], ["Nd", "2d", 0, 0.5, 0.5], ["Tb", "4h", 0, 0.1669, 0.5], ["Se", "4i", 0.2381, 0, 0.7362], ["Se", "8j", 0.249, 0.3297, 0.7358]], "relaxed_in": "r²SCAN+rVV10", "starting_structure": "a calculated one from the Alexandria database"}, "ground_state": {"method": "r²SCAN+rVV10", "program": "our DFT code", "energy_above_hull_meV_per_atom": 2, "magnetic_order_without_4f_moments": "none"}, "notes_on_the_results": {"notes": ["Two bands meet at the valence top, to within 5 meV."]}, "run_times": {"this_property": ["Our DFT code, r²SCAN+rVV10 single point with band energies, 6 runs (12 atoms, 32 k-points): from 13 s (bands at 60 k-points) to 43 s (bands at 320 k-points) on 16 vCPUs (Intel Xeon), summing to 2.9 min.", "BoltzTraP2, band interpolation and Boltzmann transport (12 atoms, 5 bands, 675 irreducible k-points): 30 s on 4 vCPUs (AMD EPYC).", "Together these used 49 vCPU-minutes."]}}